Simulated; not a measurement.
{"material": "amorphous Ti₅₉Zr₂₄Co₁₇", "nominal_atomic_percent": {"Co": 17.0, "Ti": 59.0, "Zr": 24.0}, "how_its_cells_were_made": "The learned potential PET-OMat-S 1.0 cooled 6 melts of about 100 atoms (starting temperature 1500 to 1800 K) at 12 to 14 K/ps, with its pressure corrected to DFT's, to 45% of their starting temperature, and then to 300 K in a few ps. VASP, in r²SCAN at one k-point, with collinear spin from a ferromagnetic start, then relaxed each glass's atoms and volume at 0 K. So fast a quench leaves more disorder than a real glass has, and the composition may really crystallise or unmix.", "cell": "Number 4 of 6. One cell's values scatter about the glass's.", "atoms_in_the_cell": {"Co": 18, "Ti": 61, "Zr": 25}, "structure": {"method": "A learned potential's quench, relaxed in r²SCAN by VASP.", "cubic_cell_side_angstrom": 12.177, "positions_angstrom": {"Co": [[6.52, 11.13, 8.98], [12.16, 8.16, 0.35], [5.17, 5.79, 2.77], [10.09, 6.01, 9.17], [9.02, 11.35, 5.74], [11.85, 2.18, 5.97], [7.4, 3.34, 5.69], [2.23, 2.78, 10.55], [9.6, 1.82, 2.4], [10.28, 11.04, 10.07], [4.08, 1.91, 11.82], [6.18, 7.19, 9.9], [6.95, 10.54, 1.06], [4.61, 2.82, 9.39], [2.87, 4.79, 5.68], [4.44, 9.63, 4.1], [9.32, 7.52, 4.17], [9.84, 9.19, 11.84]], "Ti": [[2.03, 8.38, 1.43], [8.42, 5.51, 5.05], [0.31, 2.78, 8.4], [8.01, 10.9, 11.03], [4.55, 3.37, 6.83], [5.24, 0.26, 10.54], [5.34, 0.75, 7.85], [6.2, 5.85, 12.01], [6.14, 7.73, 4.94], [0.13, 7.44, 3.57], [7.74, 8.28, 0.17], [8.01, 5.26, 9.95], [1.37, 7.3, 6.22], [11.56, 8.69, 10.07], [4.03, 7.44, 11.75], [4.21, 1.19, 1.89], [10.55, 9.49, 4.44], [8.41, 8.7, 6.21], [8.1, 0.38, 3.83], [0.26, 1.6, 10.99], [0.25, 5.83, 1.15], [2.3, 0.12, 12.09], [1.56, 9.16, 8.24], [1.53, 6.92, 11.09], [5.63, 5.0, 4.88], [0.0, 0.71, 1.51], [0.28, 4.43, 10.7], [5.68, 9.35, 10.63], [6.19, 3.12, 11.05], [1.23, 4.91, 3.41], [6.09, 8.8, 7.98], [8.62, 10.91, 8.11], [2.42, 9.59, 11.02], [4.08, 6.48, 6.81], [9.93, 3.24, 10.18], [2.8, 1.22, 8.99], [0.14, 6.29, 8.6], [7.83, 1.05, 6.72], [5.06, 3.81, 1.37], [3.82, 10.66, 8.74], [3.58, 4.61, 11.28], [11.05, 3.12, 0.82], [3.09, 5.75, 1.51], [7.9, 1.22, 9.66], [5.74, 1.85, 4.74], [0.5, 11.4, 9.55], [3.74, 9.21, 6.28], [7.04, 3.28, 8.08], [3.6, 3.57, 3.81], [2.82, 10.81, 2.38], [9.86, 0.87, 11.54], [11.78, 2.67, 3.46], [3.63, 7.72, 9.15], [11.99, 10.67, 12.01], [4.62, 10.81, 0.44], [5.52, 11.41, 3.1], [2.04, 2.5, 6.11], [5.18, 5.2, 9.17], [9.55, 2.63, 5.04], [0.04, 10.18, 2.41], [10.24, 8.16, 1.85]], "Zr": [[10.57, 7.18, 6.61], [1.4, 9.85, 4.84], [3.72, 0.02, 5.44], [8.49, 3.89, 0.4], [3.28, 7.03, 4.13], [1.82, 1.03, 3.65], [2.43, 4.63, 8.53], [0.1, 4.72, 5.89], [7.45, 3.34, 3.0], [11.16, 0.07, 4.63], [1.26, 12.03, 6.97], [10.44, 0.96, 8.1], [8.64, 8.26, 9.44], [7.05, 0.94, 0.84], [5.2, 8.35, 1.98], [9.64, 11.32, 1.59], [7.22, 6.08, 7.34], [9.8, 4.11, 7.53], [1.9, 3.02, 1.08], [10.18, 6.34, 11.66], [10.35, 5.1, 3.1], [7.58, 6.42, 2.41], [7.77, 9.54, 3.32], [6.38, 10.79, 5.84], [11.25, 10.06, 7.3]]}}, "density": {"method": "The volume that VASP's r²SCAN gave after the learned potential's quench.", "known_error": "Against 31 measured amorphous metals it was 3% high on average, and its root-mean-square error in a change was 9%.", "g_per_cm3": 5.76}}